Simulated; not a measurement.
{"material": "NbPtSi on Si(001)", "family": "metallic compounds on silicon and germanium", "design": {"semiconductor": "Si", "face": "(001)", "contact": "NbPtSi"}, "name": "NbPtSi on Si(001)", "semiconductor": "Si", "semiconductor_face": "(001)", "contact": "NbPtSi", "contact_structure": "relaxed from COD 1522281", "contact_space_group": "Pnma", "spin": "none, so any magnetic order is left out", "terminating_element": null, "segregated_element": null, "method": "Periodic cells of alternating semiconductor and contact, each with two interfaces and its own orientation of the contact, which takes the strain. The learned potential PET-MAD chose each cell's endings and arrangement. Our DFT code then relaxed all but the semiconductor's middle in r²SCAN (PAW, 480 eV). A barrier joins r²SCAN's Fermi level to the bulk's HSE06 band edges through the electrostatic potential in that middle, with spin–orbit coupling in the valence edge. It and the interface energy are means of the cell's two interfaces. The interface energy is against the bulk semiconductor and the strained contact, whose strain energy is the learned potential's, at the chemical potentials given, which are in the middle of any range that is left free, and against the pure element for any added atoms. That with no reservoir has each cell at the potentials that favour it least, of those that the two crystals allow. A relaxation has settled once its forces are under 0.12 eV/Å and the next step promises under 0.03 eV, or once they are under 0.35 eV/Å and two steps have gained under 0.03 eV.", "check_against_measurements": {"summary": "This method failed its comparison with measurements on such contacts. Against published barriers of 12 compound contacts on Si and Ge, half of them sputtered nitrides and most with one reading, it was 0.30 eV off (root mean square). The difference between two contacts was 0.36 eV off, which is worse than the 0.26 eV of predicting none, and had the right sign in only 7 of 18 pairs that differ by 0.2 eV or more. Three of the nitrides, including the worst miss, had an amorphous layer at the interface, which the calculation lacks, but it fails without them too. SiGe and interface energies are unchecked. So these values are this method's, and aren't known to be a real contact's.", "properties": {}}, "notes": ["with one cell, the barrier is that of the arrangement found, and another search could give a different one", "every interface is clean and at 0 K; the search lets the outer 3 to 4 Å of each crystal mix, which for a reactive metal can take up most or all of the contact, as that may be only 11 Å thick", "the search is short and can miss the lowest arrangement, and the barriers have no image lowering or band bending", "the k-mesh is shifted to leave out the zone's centre, so states at a band's very edge aren't sampled; a negative barrier means that the Fermi level lies in the band, and its size is rough", "VASP supplied the band edges' small steps from the k-mesh to the true extrema, and the spin–orbit shift"], "electron_barrier_eV": 0.78, "hole_barrier_eV": 0.34, "hse06_band_gap_eV": 1.12, "interface_energy_J_per_m2": 0.65, "interface_energy_with_no_reservoir_J_per_m2": 1.35, "values_are": "means over the cells", "cells_without_a_result": 0, "barrier_standard_error_eV": 0.14, "barrier_standard_error_is": "from the 0.14 eV by which such a contact's cells usually scatter", "chemical_potentials_against_the_elements_eV": {"Si": 0.0, "Nb": -1.29, "Pt": -1.29}, "cells": [{"contact_face": "(100)", "contact_strains_percent": [4.2, 0.7], "area_angstrom2": 59.2, "formula": "Nb20Pt24Si102", "electron_barrier_eV": 0.78, "hole_barrier_eV": 0.34, "interface_energy_J_per_m2": 0.65, "rough_electron_barriers_at_the_semiconductors_upper_and_lower_faces_from_the_field_in_its_middle_eV": [0.72, 0.83], "k_mesh": [4, 4, 1], "largest_force_eV_per_angstrom": 0.108, "relaxation_settled": true, "thickest_mixed_layer_angstrom": 0.0, "contact_atoms": 68, "contact_atoms_over_3.6_angstrom_from_the_semiconductors": 53, "structure_from_the_learned_potential": {"lattice_angstrom": [[7.693, 0.0, 0.0], [0.0, 7.693, 0.0], [2.792, -1.957, 44.761]], "species": ["Pt", "Pt", "Nb", "Nb", "Nb", "Nb", "Pt", "Pt", "Si", "Si", "Si", "Si", "Pt", "Pt", "Si", "Si", "Si", "Si", "Si", "Si", "Si", "Si", "Si", "Si", "Si", "Si", "Si", "Si", "Si", "Si", "Si", "Si", "Si", "Si", "Si", "Si", "Si", "Si", "Si", "Si", "Si", "Si", "Si", "Si", "Si", "Si", "Si", "Si", "Si", "Si", "Si", "Si", "Si", "Si", "Si", "Si", "Si", "Si", "Si", "Si", "Si", "Si", "Si", "Si", "Si", "Si", "Si", "Si", "Si", "Si", "Si", "Si", "Si", "Si", "Si", "Si", "Si", "Si", "Si", "Si", "Si", "Si", "Si", "Si", "Si", "Si", "Si", "Si", "Si", "Si", "Si", "Si", "Pt", "Pt", "Si", "Si", "Si", "Si", "Pt", "Pt", "Nb", "Nb", "Nb", "Nb", "Pt", "Pt", "Si", "Si", "Si", "Si", "Pt", "Pt", "Nb", "Nb", "Nb", "Nb", "Pt", "Pt", "Si", "Si", "Si", "Si", "Pt", "Pt", "Nb", "Nb", "Nb", "Nb", "Pt", "Pt", "Si", "Si", "Si", "Si", "Pt", "Pt", "Nb", "Nb", "Nb", "Nb", "Pt", "Pt", "Si", "Si", "Si", "Si"], "cartesian_positions_angstrom": [[2.899, 5.782, -17.42], [2.856, 1.935, -17.382], [7.596, 5.782, -16.783], [7.582, 1.936, -16.781], [4.933, 3.83, -16.462], [4.933, 0.045, -16.462], [1.971, 3.836, -15.267], [1.974, 0.031, -15.269], [3.459, 5.78, -15.03], [7.202, 3.854, -14.988], [7.202, 7.714, -14.988], [3.466, 1.934, -14.965], [5.798, 5.782, -14.444], [5.806, 1.936, -14.389], [1.931, 4.523, -12.953], [1.931, 7.035, -12.953], [5.737, 3.885, -12.883], [5.735, 7.679, -12.883], [0.024, 3.924, -11.594], [0.022, 7.632, -11.594], [3.783, 7.639, -11.582], [3.785, 3.919, -11.582], [0.06, 1.932, -10.301], [3.791, 1.932, -10.289], [7.687, 5.777, -10.154], [3.871, 5.779, -10.152], [5.774, 1.928, -8.948], [1.922, 1.929, -8.859], [1.93, 5.775, -8.816], [5.779, 5.775, -8.797], [5.773, 3.819, -7.502], [5.774, 0.036, -7.502], [1.924, 3.842, -7.477], [1.924, 0.015, -7.477], [3.853, 3.838, -6.126], [3.853, 0.01, -6.126], [-0.003, 3.838, -6.124], [-0.002, 0.01, -6.124], [3.846, 5.77, -4.76], [3.846, 1.923, -4.76], [0.0, 5.77, -4.76], [0.0, 1.923, -4.76], [5.77, 1.923, -3.4], [5.77, 5.77, -3.4], [1.923, 1.923, -3.4], [1.923, 5.77, -3.4], [5.77, 3.846, -2.04], [5.77, 7.693, -2.04], [1.923, 3.846, -2.04], [1.923, 7.693, -2.04], [0.0, 0.0, -0.68], [0.0, 3.846, -0.68], [3.846, 0.0, -0.68], [3.846, 3.846, -0.68], [0.0, 1.923, 0.68], [0.0, 5.77, 0.68], [3.846, 1.923, 0.68], [3.846, 5.77, 0.68], [1.923, 5.77, 2.04], [1.923, 1.923, 2.04], [5.77, 5.77, 2.04], [5.77, 1.923, 2.04], [1.923, 7.693, 3.4], [1.923, 3.846, 3.4], [5.77, 7.693, 3.4], [5.77, 3.846, 3.4], [3.846, 3.846, 4.76], [3.846, 0.0, 4.76], [0.0, 3.846, 4.76], [0.0, 0.0, 4.76], [3.857, 5.769, 6.12], [3.857, 1.923, 6.12], [7.679, 5.769, 6.129], [7.679, 1.922, 6.129], [1.928, 5.765, 7.457], [1.928, 1.918, 7.456], [5.76, 1.919, 7.522], [5.76, 5.766, 7.521], [1.933, 3.84, 8.806], [1.933, 7.687, 8.805], [5.749, -0.005, 8.904], [5.749, 3.842, 8.904], [0.045, 3.838, 10.181], [0.045, 7.685, 10.181], [3.786, 3.838, 10.25], [3.786, 7.684, 10.25], [0.205, 5.761, 11.542], [0.205, 1.915, 11.542], [3.65, 5.76, 11.616], [3.65, 1.913, 11.616], [5.828, 5.762, 12.677], [5.828, 1.915, 12.677], [1.828, 5.76, 13.325], [1.828, 1.913, 13.325], [0.548, 3.837, 14.025], [0.548, 7.683, 14.025], [4.065, 5.762, 14.265], [4.065, 1.916, 14.265], [5.788, 3.841, 14.294], [5.788, 7.687, 14.294], [2.677, 7.68, 15.565], [2.677, 3.834, 15.564], [0.019, 1.913, 15.816], [0.019, 5.759, 15.816], [4.71, 5.75, 16.614], [4.71, 1.904, 16.614], [6.157, 7.674, 17.026], [6.158, 3.828, 17.025], [2.286, 1.907, 17.337], [2.286, 5.753, 17.337], [0.791, 7.677, 17.86], [0.792, 3.83, 17.86], [3.915, 7.676, 18.582], [3.915, 3.829, 18.582], [6.473, 1.908, 18.94], [6.473, 5.752, 18.94], [1.9, 1.903, 19.763], [1.9, 5.748, 19.762], [0.387, 7.673, 20.27], [0.386, 3.827, 20.27], [4.251, 1.906, 20.451], [4.251, 5.752, 20.451], [5.723, 7.674, 20.983], [5.722, 3.828, 20.988], [2.646, 7.673, 21.773], [2.643, 3.827, 21.776], [0.048, 1.908, 22.094], [0.048, 5.75, 22.094], [4.67, 1.9, 22.901], [4.67, 5.748, 22.901], [6.143, 7.669, 23.425], [6.138, 3.822, 23.438], [2.307, 1.904, 23.598], [2.307, 5.745, 23.599], [0.802, 7.671, 24.107], [0.789, 3.825, 24.121], [3.91, 7.672, 24.942], [3.905, 3.825, 24.943], [6.48, 1.885, 25.308], [6.48, 5.764, 25.308], [1.909, 1.896, 26.002], [1.909, 5.746, 26.002], [0.377, 7.669, 26.528], [0.393, 3.823, 26.55], [4.262, 1.907, 26.817], [4.263, 5.742, 26.817]]}, "structure_relaxed_in_r2scan": {"lattice_angstrom": [[7.693, 0.0, 0.0], [0.0, 7.693, 0.0], [2.78, -1.946, 44.787]], "species": ["Pt", "Pt", "Nb", "Nb", "Nb", "Nb", "Pt", "Pt", "Si", "Si", "Si", "Si", "Pt", "Pt", "Si", "Si", "Si", "Si", "Si", "Si", "Si", "Si", "Si", "Si", "Si", "Si", "Si", "Si", "Si", "Si", "Si", "Si", "Si", "Si", "Si", "Si", "Si", "Si", "Si", "Si", "Si", "Si", "Si", "Si", "Si", "Si", "Si", "Si", "Si", "Si", "Si", "Si", "Si", "Si", "Si", "Si", "Si", "Si", "Si", "Si", "Si", "Si", "Si", "Si", "Si", "Si", "Si", "Si", "Si", "Si", "Si", "Si", "Si", "Si", "Si", "Si", "Si", "Si", "Si", "Si", "Si", "Si", "Si", "Si", "Si", "Si", "Si", "Si", "Si", "Si", "Si", "Si", "Pt", "Pt", "Si", "Si", "Si", "Si", "Pt", "Pt", "Nb", "Nb", "Nb", "Nb", "Pt", "Pt", "Si", "Si", "Si", "Si", "Pt", "Pt", "Nb", "Nb", "Nb", "Nb", "Pt", "Pt", "Si", "Si", "Si", "Si", "Pt", "Pt", "Nb", "Nb", "Nb", "Nb", "Pt", "Pt", "Si", "Si", "Si", "Si", "Pt", "Pt", "Nb", "Nb", "Nb", "Nb", "Pt", "Pt", "Si", "Si", "Si", "Si"], "cartesian_positions_angstrom": [[2.898, 5.775, -17.467], [2.863, 1.928, -17.418], [7.55, 5.775, -16.762], [7.541, 1.928, -16.742], [4.956, 3.833, -16.431], [4.956, 0.023, -16.431], [1.977, 3.836, -15.294], [1.977, 0.019, -15.294], [3.468, 5.774, -15.064], [7.238, 3.842, -14.946], [7.238, 7.707, -14.946], [3.458, 1.928, -15.001], [5.8, 5.774, -14.464], [5.798, 1.928, -14.408], [1.917, 4.533, -12.959], [1.917, 7.013, -12.959], [5.723, 3.884, -12.882], [5.723, 7.663, -12.882], [0.017, 3.91, -11.605], [0.017, 7.635, -11.605], [3.768, 7.639, -11.595], [3.768, 3.906, -11.595], [0.064, 1.926, -10.3], [3.781, 1.926, -10.29], [7.686, 5.772, -10.166], [3.86, 5.772, -10.164], [5.771, 1.925, -8.963], [1.921, 1.926, -8.852], [1.927, 5.772, -8.821], [5.773, 5.771, -8.811], [5.772, 3.814, -7.512], [5.772, 0.036, -7.512], [1.922, 3.841, -7.478], [1.922, 0.009, -7.478], [3.854, 3.838, -6.128], [3.854, 0.01, -6.128], [-0.006, 3.838, -6.127], [-0.006, 0.01, -6.127], [3.846, 5.77, -4.76], [3.846, 1.923, -4.76], [0.0, 5.77, -4.76], [0.0, 1.923, -4.76], [5.77, 1.923, -3.4], [5.77, 5.77, -3.4], [1.923, 1.923, -3.4], [1.923, 5.77, -3.4], [5.77, 3.846, -2.04], [5.77, 7.693, -2.04], [1.923, 3.846, -2.04], [1.923, 7.693, -2.04], [0.0, 0.0, -0.68], [0.0, 3.846, -0.68], [3.846, 0.0, -0.68], [3.846, 3.846, -0.68], [0.0, 1.923, 0.68], [0.0, 5.77, 0.68], [3.846, 1.923, 0.68], [3.846, 5.77, 0.68], [1.923, 5.77, 2.04], [1.923, 1.923, 2.04], [5.77, 5.77, 2.04], [5.77, 1.923, 2.04], [1.923, 7.693, 3.4], [1.923, 3.846, 3.4], [5.77, 7.693, 3.4], [5.77, 3.846, 3.4], [3.846, 3.846, 4.76], [3.846, 0.0, 4.76], [0.0, 3.846, 4.76], [0.0, 0.0, 4.76], [3.858, 5.769, 6.12], [3.858, 1.922, 6.12], [7.68, 5.769, 6.132], [7.68, 1.922, 6.132], [1.932, 5.766, 7.462], [1.932, 1.92, 7.462], [5.76, 1.92, 7.519], [5.76, 5.766, 7.519], [1.94, 3.842, 8.811], [1.94, 7.688, 8.811], [5.75, -0.004, 8.898], [5.75, 3.842, 8.898], [0.041, 3.839, 10.183], [0.041, 7.686, 10.182], [3.802, 3.839, 10.261], [3.801, 7.686, 10.26], [0.19, 5.762, 11.548], [0.19, 1.915, 11.548], [3.658, 5.762, 11.622], [3.658, 1.915, 11.622], [5.83, 5.761, 12.712], [5.83, 1.914, 12.712], [1.851, 5.759, 13.313], [1.851, 1.912, 13.313], [0.57, 3.835, 13.965], [0.57, 7.681, 13.968], [4.075, 5.758, 14.296], [4.075, 1.912, 14.296], [5.845, 3.836, 14.327], [5.844, 7.683, 14.33], [2.661, 7.681, 15.531], [2.66, 3.834, 15.531], [0.055, 1.912, 15.789], [0.055, 5.756, 15.789], [4.673, 5.755, 16.65], [4.673, 1.91, 16.65], [6.147, 7.679, 16.989], [6.15, 3.832, 16.987], [2.302, 1.909, 17.375], [2.302, 5.757, 17.375], [0.788, 7.679, 17.841], [0.791, 3.833, 17.842], [3.92, 7.679, 18.635], [3.921, 3.832, 18.636], [6.443, 1.911, 18.93], [6.443, 5.752, 18.93], [1.877, 1.908, 19.779], [1.877, 5.754, 19.779], [0.38, 7.677, 20.253], [0.379, 3.831, 20.255], [4.228, 1.908, 20.501], [4.228, 5.754, 20.501], [5.748, 7.678, 20.986], [5.746, 3.831, 20.992], [2.614, 7.677, 21.798], [2.613, 3.83, 21.803], [0.087, 1.906, 22.125], [0.087, 5.754, 22.125], [4.66, 1.903, 22.912], [4.66, 5.756, 22.912], [6.148, 7.676, 23.409], [6.139, 3.83, 23.421], [2.317, 1.909, 23.647], [2.317, 5.749, 23.647], [0.799, 7.676, 24.154], [0.782, 3.829, 24.162], [3.924, 7.675, 24.963], [3.923, 3.829, 24.958], [6.453, 1.888, 25.299], [6.452, 5.77, 25.299], [1.898, 1.901, 26.027], [1.897, 5.756, 26.027], [0.339, 7.675, 26.553], [0.358, 3.829, 26.56], [4.24, 1.906, 26.871], [4.24, 5.751, 26.871]]}}], "notes_on_the_results": {"notes": ["the search could add or remove atoms at the chemical potentials given, as if from a reservoir, and the interface energy includes what that gained; had the two crystals been their only source, with pure elements left over, the same cells would give 1.35 J/m², or less if those elements reacted in turn"]}, "run_times": ["structure search with the learned potential PET-MAD, 2 runs (124 to 146 atoms): 625 to 703 s each on 16 vCPUs (AMD EPYC, Intel Xeon).", "r²SCAN relaxation in our DFT code (146 atoms): 123 s on 16 vCPUs (AMD EPYC).", "r²SCAN single point in our DFT code (146 atoms): 708 s on 16 vCPUs (AMD EPYC)."]}